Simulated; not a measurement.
{"formula": "ZrRhPtIn", "space_group": "F-43m", "property": "Bader charges", "method": {"name": "r²SCAN, with Bader's analysis of the density", "program": "our DFT code", "known_error": "In our tests on over 100 crystals, our DFT code's and VASP's mean charges of an element differed by 0.01 e in the median, and by about 0.3 e at most, in perchlorates, where our DFT code's match a calculation with all the electrons."}, "notes": ["A Bader charge is not an oxidation state: in a salt it's usually smaller, and in an alloy it also counts how the atoms share the space.", "Our own script averages the atoms' charges, and gives any maximum of the density on a bond between two like atoms of a non-metal or metalloid to those atoms.", "Electrons between the atoms, as in an electride, count as an atom's unless the density has a maximum there.", "The values leave out spin–orbit coupling."], "values": {"mean_charges_e": {"Zr": 1.79, "Rh": -0.95, "Pt": -1.39, "In": 0.56}, "mean_basin_volumes_Å3": {"Zr": 12.8, "Rh": 19.4, "Pt": 22.1, "In": 15.8}}, "structure": {"cell": {"a": 6.544}, "sites": [["Zr", "4a", 0, 0, 0], ["Rh", "4c", 0.25, 0.25, 0.25], ["Pt", "4d", 0.75, 0.75, 0.75], ["In", "4b", 0.5, 0.5, 0.5]], "relaxed_in": "r²SCAN", "starting_structure": "a calculated one from the Alexandria database"}, "ground_state": {"method": "r²SCAN", "program": "our DFT code", "energy_above_hull_meV_per_atom": 67, "magnetic_order": "none"}, "run_times": {"this_property": ["Our DFT code, r²SCAN single point with Bader charges (4 atoms, 15×15×15 k-mesh): 12 s on 4 vCPUs (Intel Xeon)."]}}